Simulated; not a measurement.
{"material": "amorphous SiO₂/largely crystalline HfO₂ with an oxide layer of 75% Nb and 25% Ta", "family": "dipole layers between amorphous silica and largely crystalline hafnia", "design": {"dopant": "Ta", "codopant": "Nb", "share": 75}, "added_cations_1e14_per_cm2": {"Nb": 5.44, "Ta": 1.81}, "method": "Learned potentials made this structure. NEP89 quenched the two films, and PET-MAD relaxed them, and then, with every mass set to 25 u, melted the middle of the stack at 5000 K, held it at 3200 K for 4.5 ps, cooled it to 1400 K in 9 ps and then to 100 K, and relaxed it. r²SCAN at 500 eV (PAW, Γ point, dipole correction) then relaxed it for up to 12 steps, towards 0.12 eV/Å. Atoms tagged 0 stayed where the potentials put them, and those tagged 2 moved as one body. The undoped stacks' and crystalline oxides' values were calculated beforehand in the DFT code, with the same PAW files. A threshold shift is the vacuum step of a blank, which is the same stack with a layer of HfO₂, less this stack's.", "check_against_measurements": "This method missed its check: for six elements, differences between mean shifts were 0.32 V off, where 0.25 was allowed and predicting no change gives 0.44. That supports a large change's direction, and not its size. The other quantities are unchecked. No measured shift was compared for Nb.", "limits": "There is no silicon channel, gate metal or fixed charge, and the layer was put at the interface by hand. The potentials have no explicit long-range electrostatics. PET-MAD's energies favour large dipoles more than r²SCAN's do, so it probably exaggerates differences between layers. The slab's free faces can set its gap. The melt's height is fixed by an assumed volume for each oxide, which the added thickness mostly repeats.", "note": "This is one small glass. Its step scatters from glass to glass by 0.6 to 1.2 V, depending on the layer, so only the mean of many is a prediction. A state's shares are as the DFT code divides it among the atoms, and another division would give other shares.", "zero_of_the_shifts": "The blank only adds HfO₂ to HfO₂, which should shift nothing, yet its vacuum step lies 0.26 ± 0.05 V from that of the stack with no layer, for an unknown cause. So the zero of these shifts is unsure by about that much, and those from the blank were mostly more negative than the measured ones.", "threshold_shift_of_all_cells_V": {"mean": -0.292, "standard_error": 0.065, "cells": 128, "mean_from_the_stack_with_no_layer": -0.027}, "r2SCAN": {"vacuum_step_hafnia_less_silica_eV": -1.387, "slab_gap_eV": 3.387, "highest_filled_state_shares": {"Si": 0.0, "O": 0.97, "Hf": 0.01, "Nb": 0.02, "Ta": 0.0}, "lowest_empty_state_shares": {"Si": 0.0, "O": 0.32, "Hf": 0.06, "Nb": 0.56, "Ta": 0.05}, "threshold_shift_V": -0.005, "largest_force_left_eV_per_angstrom": 0.57, "dopants": {"Nb": {"effective_coordination_number": 5.15, "oxygen_bond_angstrom": 1.955, "share_of_its_oxygens_on_Si": 0.03, "share_of_its_oxygens_on_Hf": 0.73}, "Ta": {"effective_coordination_number": 3.92, "oxygen_bond_angstrom": 1.857, "share_of_its_oxygens_on_Si": 0.14, "share_of_its_oxygens_on_Hf": 0.29}}, "Si_O_Si_bridges": 47, "oxygens_on_one_Si": 2, "O_O_bonds": 0}, "structure_from_the_learned_potentials": {"cell_angstrom": [10.5, 10.5, 30.0], "elements": "Si O O O O O O O O O Si Si O Si O O O O O Si O O Si Si Si O O Si O O O O O Si Si Si Si O O O Si O Si O O Si O Si O O O O O O O Si Si O O Si O Si Si O O Si O O O O O Si Hf Hf O Hf Hf O O O Hf O Hf O O O O O O O O O O O Hf Hf O O O O O O O O O O O Hf O O O Hf O Hf Hf O Hf O O Hf O Hf Hf O O Hf O O Hf O O Hf Hf O Hf O O O Hf O Hf O O Hf Nb O O O O Nb O O Nb O O O O Nb O Nb O O O O O O Ta Nb O O Ta O", "tags": "0100100000001111101000011001101000111101010101101010101100100110000111101112121222122222222111221122211212211212121112121222111221112121111212211111111111111111111111111111", "positions_angstrom": [[1.001, 0.464, 6.373], [0.805, 9.129, 10.036], [0.733, 9.462, 5.746], [10.414, 1.648, 6.031], [2.608, 9.126, 11.977], [9.079, 9.995, 8.71], [3.467, 5.588, 7.585], [7.79, 6.24, 5.385], [2.524, 7.428, 5.76], [0.857, 7.606, 7.698], [3.625, 1.691, 6.836], [9.263, 5.832, 5.967], [8.328, 1.068, 12.286], [4.135, 9.452, 11.681], [5.926, 2.341, 12.422], [7.861, 3.842, 12.337], [7.048, 6.433, 11.812], [1.061, 4.887, 7.934], [7.097, 5.169, 17.318], [0.24, 6.236, 8.327], [2.949, 3.075, 7.323], [9.174, 3.035, 8.064], [0.988, 7.881, 6.095], [8.057, 5.196, 11.483], [2.8, 4.151, 11.4], [4.939, 6.402, 5.436], [7.831, 2.153, 6.006], [9.941, 0.741, 12.159], [0.187, 6.296, 9.899], [4.55, 7.909, 7.517], [4.834, 1.767, 10.195], [6.599, 3.22, 8.064], [0.977, 0.293, 7.978], [2.572, 4.368, 8.197], [7.455, 2.358, 11.842], [0.073, 10.392, 9.304], [0.39, 5.962, 11.457], [7.371, 8.899, 10.548], [10.41, 6.859, 5.375], [5.235, 8.335, 12.113], [3.802, 6.824, 6.552], [7.657, 2.32, 10.23], [9.294, 2.764, 6.441], [8.045, 4.798, 9.881], [5.089, 1.95, 6.169], [6.355, 7.715, 11.099], [3.747, 5.0, 12.458], [7.906, 3.385, 9.041], [2.968, 4.233, 9.784], [3.947, 0.714, 8.07], [4.343, 0.363, 12.441], [9.305, 6.053, 7.592], [10.385, 0.985, 10.548], [6.349, 5.993, 7.546], [1.295, 4.643, 11.706], [4.553, 1.807, 11.774], [7.565, 9.588, 9.04], [6.233, 4.165, 5.61], [0.993, 7.291, 12.095], [6.339, 5.727, 5.94], [6.504, 0.295, 8.815], [4.956, 0.467, 9.258], [1.065, 8.83, 11.621], [2.498, 0.951, 5.925], [7.126, 8.416, 8.021], [6.422, 2.822, 6.477], [9.533, 4.225, 5.715], [9.449, 5.729, 12.06], [5.608, 7.101, 9.803], [3.179, 2.658, 11.937], [4.415, 9.689, 10.091], [5.906, 7.376, 8.252], [1.882, 8.091, 20.491], [7.122, 0.192, 19.153], [7.086, 6.998, 20.778], [8.895, 7.068, 24.196], [5.329, 8.075, 20.47], [1.891, 8.322, 22.612], [3.582, 6.897, 20.641], [1.894, 0.347, 22.807], [3.644, 9.734, 23.096], [5.393, 8.322, 22.614], [8.944, 2.739, 20.422], [0.147, 5.918, 24.62], [3.643, 3.111, 24.567], [8.894, 5.595, 22.81], [0.144, 8.358, 24.569], [5.392, 3.071, 22.611], [7.14, 3.11, 24.566], [7.143, 8.36, 24.572], [3.645, 0.671, 24.62], [0.163, 1.675, 20.702], [3.668, 4.161, 20.997], [8.912, 2.145, 16.09], [3.644, 4.483, 23.096], [0.144, 9.733, 23.098], [9.298, 10.127, 15.026], [0.397, 5.376, 17.143], [0.144, 3.11, 24.565], [7.143, 0.671, 24.625], [1.894, 3.073, 22.611], [0.217, 6.918, 20.705], [0.144, 9.456, 20.941], [3.644, 5.92, 24.623], [3.687, 9.504, 20.949], [8.893, 8.322, 22.614], [5.396, 0.346, 22.806], [8.949, 7.967, 20.486], [1.887, 0.55, 15.054], [5.393, 5.597, 22.807], [3.641, 1.63, 20.783], [7.143, 9.733, 23.1], [7.173, 9.766, 17.266], [1.895, 7.067, 24.194], [5.424, 2.763, 20.541], [3.803, 2.932, 14.944], [5.255, 9.086, 16.706], [8.893, 0.346, 22.811], [1.982, 4.286, 19.179], [5.394, 1.818, 24.194], [3.7, 0.591, 17.306], [8.894, 1.818, 24.196], [5.393, 7.068, 24.196], [7.142, 5.921, 24.62], [2.013, 9.517, 19.076], [9.278, 9.034, 16.688], [5.374, 1.275, 19.072], [0.144, 0.67, 24.621], [1.895, 1.82, 24.194], [0.098, 0.2, 17.128], [0.079, 4.196, 20.933], [1.888, 2.854, 20.547], [7.142, 4.484, 23.096], [5.366, 6.668, 18.972], [0.145, 4.483, 23.095], [8.86, 1.18, 19.012], [7.13, 9.466, 20.756], [7.25, 4.207, 20.856], [7.013, 5.529, 19.331], [1.896, 5.598, 22.804], [0.214, 0.219, 19.193], [3.64, 8.361, 24.566], [8.893, 3.072, 22.612], [0.198, 5.432, 19.208], [2.06, 6.906, 16.741], [4.802, 10.298, 15.11], [8.726, 4.784, 15.253], [5.051, 9.32, 18.825], [0.029, 1.586, 13.402], [7.213, 6.035, 15.748], [2.677, 5.904, 15.04], [1.973, 1.452, 19.005], [10.348, 1.149, 15.346], [1.857, 6.81, 18.773], [5.672, 5.189, 14.637], [9.254, 9.1, 18.817], [5.292, 4.165, 19.094], [9.754, 3.885, 16.532], [3.495, 5.428, 17.407], [3.554, 0.319, 19.337], [8.479, 7.365, 15.934], [9.368, 3.8, 18.604], [0.722, 2.994, 15.862], [7.17, 1.719, 20.725], [3.363, 8.18, 16.732], [0.589, 7.986, 16.494], [3.53, 1.073, 15.541], [3.717, 5.392, 19.201], [5.909, 7.458, 15.927], [10.443, 9.698, 12.4], [3.935, 4.746, 14.345], [8.852, 6.398, 19.103]]}, "structure_after_r2SCAN": {"cell_angstrom": [10.5, 10.5, 30.0], "elements": "Si O O O O O O O O O Si Si O Si O O O O O Si O O Si Si Si O O Si O O O O O Si Si Si Si O O O Si O Si O O Si O Si O O O O O O O Si Si O O Si O Si Si O O Si O O O O O Si Hf Hf O Hf Hf O O O Hf O Hf O O O O O O O O O O O Hf Hf O O O O O O O O O O O Hf O O O Hf O Hf Hf O Hf O O Hf O Hf Hf O O Hf O O Hf O O Hf Hf O Hf O O O Hf O Hf O O Hf Nb O O O O Nb O O Nb O O O O Nb O Nb O O O O O O Ta Nb O O Ta O", "tags": "0100100000001111101000011001101000111101010101101010101100100110000111101112121222122222222111221122211212211212121112121222111221112121111212211111111111111111111111111111", "positions_angstrom": [[1.001, 0.464, 6.373], [0.737, 9.175, 10.069], [0.733, 9.462, 5.746], [10.414, 1.648, 6.031], [2.644, 8.751, 11.848], [9.079, 9.995, 8.71], [3.467, 5.588, 7.585], [7.79, 6.24, 5.385], [2.524, 7.428, 5.76], [0.857, 7.606, 7.698], [3.625, 1.691, 6.836], [9.263, 5.832, 5.967], [8.575, 1.274, 12.337], [4.095, 9.365, 11.609], [5.993, 1.993, 12.36], [7.553, 3.888, 12.286], [7.318, 6.578, 11.779], [1.061, 4.887, 7.934], [7.814, 6.017, 16.869], [0.24, 6.236, 8.327], [2.949, 3.075, 7.323], [9.174, 3.035, 8.064], [0.988, 7.881, 6.095], [8.058, 5.156, 11.444], [3.056, 4.342, 11.408], [4.939, 6.402, 5.436], [7.831, 2.153, 6.006], [10.186, 1.029, 12.092], [0.266, 6.316, 9.905], [4.55, 7.909, 7.517], [4.759, 1.756, 10.163], [6.599, 3.22, 8.064], [0.977, 0.293, 7.978], [2.572, 4.368, 8.197], [7.479, 2.338, 11.829], [0.061, 10.432, 9.29], [0.422, 6.004, 11.479], [7.401, 8.973, 10.558], [10.41, 6.859, 5.375], [5.298, 8.361, 12.102], [3.802, 6.824, 6.552], [7.699, 2.299, 10.22], [9.294, 2.764, 6.441], [7.986, 4.807, 9.842], [5.089, 1.95, 6.169], [6.441, 7.757, 11.095], [4.184, 5.24, 12.247], [7.906, 3.385, 9.041], [3.004, 4.233, 9.776], [3.947, 0.714, 8.07], [4.059, 0.325, 12.301], [9.305, 6.053, 7.592], [10.448, 1.106, 10.442], [6.349, 5.993, 7.546], [1.656, 5.018, 11.841], [4.529, 1.76, 11.745], [7.565, 9.588, 9.04], [6.233, 4.165, 5.61], [0.52, 7.449, 12.168], [6.339, 5.727, 5.94], [6.504, 0.295, 8.815], [4.956, 0.45, 9.247], [1.039, 8.879, 11.64], [2.498, 0.951, 5.925], [7.126, 8.416, 8.021], [6.422, 2.822, 6.477], [9.533, 4.225, 5.715], [9.584, 5.262, 11.915], [5.69, 7.093, 9.824], [3.381, 2.862, 12.044], [4.444, 9.635, 10.042], [5.906, 7.376, 8.252], [2.543, 8.86, 20.071], [7.842, 0.987, 18.785], [7.792, 7.758, 20.374], [9.586, 7.846, 23.787], [6.022, 8.816, 20.068], [2.582, 9.101, 22.202], [4.248, 7.666, 20.143], [2.586, 1.126, 22.397], [4.335, 10.513, 22.686], [6.085, 9.101, 22.204], [9.612, 3.553, 20.023], [0.838, 6.697, 24.21], [4.335, 3.89, 24.157], [9.585, 6.374, 22.401], [0.835, 9.136, 24.159], [6.084, 3.85, 22.201], [7.831, 3.889, 24.157], [7.834, 9.139, 24.162], [4.336, 1.45, 24.211], [0.85, 2.484, 20.293], [4.377, 4.946, 20.561], [9.503, 3.016, 15.896], [4.335, 5.262, 22.686], [0.835, 10.511, 22.689], [9.744, 11.046, 14.768], [0.986, 6.148, 16.726], [0.836, 3.888, 24.155], [7.834, 1.449, 24.216], [2.586, 3.851, 22.201], [0.881, 7.701, 20.316], [0.814, 10.243, 20.526], [4.336, 6.699, 24.213], [4.36, 10.264, 20.565], [9.584, 9.101, 22.204], [6.087, 1.125, 22.397], [9.618, 8.779, 20.086], [2.441, 1.52, 14.778], [6.084, 6.376, 22.398], [4.323, 2.412, 20.429], [7.835, 10.512, 22.691], [7.762, 10.571, 16.892], [2.587, 7.846, 23.784], [6.108, 3.551, 20.13], [4.419, 3.768, 14.898], [5.819, 9.933, 16.353], [9.584, 1.125, 22.402], [2.666, 5.113, 18.762], [6.086, 2.596, 23.784], [4.362, 1.282, 16.986], [9.585, 2.597, 23.786], [6.085, 7.846, 23.787], [7.834, 6.7, 24.211], [2.673, 10.32, 18.698], [9.811, 9.859, 16.314], [6.049, 2.037, 18.702], [0.836, 1.449, 24.211], [2.586, 2.598, 23.784], [0.725, 1.019, 16.746], [0.777, 4.99, 20.52], [2.578, 3.667, 20.131], [7.834, 5.262, 22.686], [6.105, 7.421, 18.563], [0.836, 5.262, 22.685], [9.542, 2.031, 18.617], [7.798, 10.243, 20.373], [7.914, 4.995, 20.459], [7.775, 6.301, 18.904], [2.588, 6.376, 22.394], [0.891, 1.034, 18.813], [4.331, 9.14, 24.156], [9.584, 3.851, 22.202], [0.845, 6.232, 18.804], [2.6, 7.751, 16.313], [5.354, 11.102, 14.74], [9.244, 5.628, 14.732], [5.674, 10.07, 18.466], [0.399, 2.128, 13.034], [7.755, 6.922, 15.311], [3.109, 6.707, 14.638], [2.672, 2.262, 18.614], [10.922, 2.003, 15.034], [2.433, 7.64, 18.316], [6.15, 6.045, 14.319], [9.825, 9.991, 18.448], [5.996, 4.925, 18.634], [10.237, 4.788, 16.048], [4.183, 6.231, 16.939], [4.24, 1.085, 19.011], [9.053, 8.227, 15.437], [9.88, 4.717, 18.273], [1.156, 3.914, 15.23], [7.853, 2.5, 20.336], [3.936, 8.99, 16.309], [1.142, 8.823, 16.069], [4.136, 1.891, 15.27], [4.448, 6.152, 18.723], [6.475, 8.297, 15.571], [10.788, 10.048, 12.474], [4.432, 5.512, 14.133], [9.545, 7.297, 18.65]]}, "run_times": ["melt and quench of 2 cells with the learned potential PET-MAD, 64 runs (172 atoms): 2,526 to 6,703 s each on 4 vCPUs (AMD EPYC, Intel Xeon).", "r²SCAN relaxation, 128 runs (172 atoms): 105 to 1,336 s each on 16 vCPUs (AMD EPYC, Intel Xeon).", "HSE06 single point, 4 runs (172 atoms): 536 to 884 s each on 16 vCPUs (AMD EPYC)."]}